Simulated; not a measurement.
{"formula": "Ba2Cu3Si5", "space_group": "Ibam", "property": "optical response and colour of a metal", "method": {"name": "r²SCAN", "program": "dft", "known_error": "In our tests on 21 metals, its reflectance near 633 nm missed the measured one by 4 percentage points in the median, but by 19 to 28 in copper, TiN and AuAl₂, and in an earlier test by 38 in VN."}, "notes": ["The spectrum is that of independent particles, without local fields or spin–orbit coupling. The free electrons' damping isn't calculated, but taken as 0.1 eV. The transitions between bands are smeared by 0.1 eV, and their lifetimes, which would smooth peaks and dips, are left out.", "A reflectance is a flat surface's at normal incidence, and the colour is that of its mirror reflection in daylight. They and ε are means over polarisations. The film is free-standing and has that mean ε, and the sunlight is AM1.5G. The sphere is far smaller than the wavelength, and a value for a range is a mean over photon energy.", "r²SCAN puts the filled d bands of Cu too high, so any transitions from them begin too low, in a true metal by some tenths of an eV.", "The lowest plasmon is taken as the first energy at which ε₁ rises through zero with an ε₂ under 2, or under 5 if that zero is sharp. The strongest peak of energy loss can lie far higher. Over 8 eV ε₁ often grazes zero, so the plasmon can be many eV wide, and another zero could have counted. Its energy hasn't been tested against measurement."], "values": {"unscreened_plasma_energy_of_free_electrons_eV": 3.31, "least_unscreened_plasma_energy_over_polarisations_eV": 2.56, "polarisation_of_plasmon_and_onset": "along c", "lowest_plasmon_eV": 12.75, "interband_onset_eV": null, "reflectance_percent": {"450 nm": 49, "550 nm": 51, "633 nm": 50, "650 nm": 50}, "permittivity_at_633_nm": {"ε1": 3.2, "ε2": 18}, "interband_ε2": {"0.5 eV": 90, "0.75 eV": 51, "1 eV": 29, "1.25 eV": 19, "1.5 eV": 15, "2 eV": 18, "3 eV": 15, "5 eV": 8.3}, "colour_CIELAB": {"L*": 76, "a*": -1, "b*": 1, "C*": 1}, "sunlight_absorbed_by_an_opaque_piece_percent": 44, "daylight_through_a_10_nm_film_percent": 25, "width_of_hyperbolic_range_eV": 0.0, "absorption_of_a_small_sphere_in_water_um2_per_um3": {"400 to 700 nm": 14, "700 to 1350 nm": 6.6}, "mean_interband_ε2_from_800_to_2500_nm": 36}, "structure": {"cell": {"a": 10.423, "b": 12.151, "c": 6.007}, "sites": [["Ba", "8j", 0.2467, 0.3761, 0], ["Cu", "4a", 0, 0, 0.25], ["Cu", "8j", 0.1142, 0.6288, 0], ["Si", "4b", 0.5, 0, 0.25], ["Si", "8g", 0, 0.2443, 0.25], ["Si", "8j", 0.1257, 0.1238, 0]], "relaxed_in": "r²SCAN", "starting_structure": "a guess, made by putting other elements into a known structure and scaling its cell"}, "ground_state": {"method": "r²SCAN", "program": "dft", "energy_above_hull_meV_per_atom": 81, "magnetic_order": "none"}, "notes_on_the_results": {"notes": ["The free electrons' plasma energy is 3.31 eV (2.6 along a, 3.1 along b and 4.1 along c). The plasmon is given for light polarised along c, where the crystal conducts best. That polarisation's ε₁ first rises through zero at 1.71 eV, but with an ε₂ of 18 that is too damped to count as a plasmon. The lowest zero that is sharp, or has little loss, is the plasmon at 12.75 eV.", "For light polarised along c, the ε₂ of the transitions between bands is already over 1 at 0.3 eV, the lowest energy that is looked at, so no onset is given. A clear window, in which it stays under 1 just above the plasmon, is looked for only where the plasmon lies under 5 eV.", "At 633 nm, by axis, ε is 9.1 + 15i along a, 1.3 + 19i along b and −0.75 + 20i along c. Depending on the polarisation, it reflects 43% along a, 52% along b and 55% along c, a contrast of 11 points by the unrounded values.", "The absorption of a small sphere of it in water has no strong, clear peak between 0.5 and 5 eV, but rises to 64 μm² per μm³ by 5 eV. The sphere's plasmon needs ε₁ near −3.5 and a small ε₂.", "From 1.82 eV to 3.95 eV, ε₁ is negative for one polarisation and positive for another, and that is the widest of several such stretches. But to count as hyperbolic it has to be larger in size than ε₂ in both, and no such range is 0.05 eV wide. Within that stretch it comes nearest at 3.24 eV, where ε is 4.0 + 14i along a, −3.6 + 12i along b and −3.9 + 14i along c.", "The remaining notes are on the crystal's structure and ground state.", "The crystal's relaxation began in space group C2/c with 20 atoms in the primitive cell, and ended within 0.03 Å of the higher symmetry of space group Ibam."]}, "run_times": {"this_property": ["r²SCAN single point with independent-particle optics (20 atoms, 168 k-points, 84-point k-mesh for the optics, 228 bands, k·p interpolation between the k-points): 85 s on 16 vCPUs (AMD EPYC)."]}}